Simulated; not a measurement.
{"formula": "TaNiSe2", "space_group": "P2_1/c", "property": "plasma frequency and Fermi velocity", "method": {"name": "r²SCAN+rVV10", "program": "The DFT code and BoltzTraP2 26.3.1", "known_error": "In our tests on 28 metals, its plasma frequencies missed the measured ones by 13% in the median and were mostly too high, most of all in the magnets Fe and FeSn, at 1.7 and 2.6 times the measured."}, "notes": ["BoltzTraP2 interpolated the bands from 3900 irreducible k-points. The sums over the Fermi surface are at 300 K, without spin–orbit coupling. The plasma frequency is Drude's, unscreened. All electrons are taken to have one mean free path λ, which isn't calculated. Correlations that make electrons heavier are left out."], "structure": {"cell": {"a": 7.77, "b": 6.018, "c": 7.674, "beta": 120.72}, "sites": [["Ni", "4e", 0.1298, 0.1412, 0.067], ["Ta", "4e", 0.0198, 0.5182, 0.2072], ["Se", "4e", 0.2179, 0.7485, 0.0848], ["Se", "4e", 0.316, 0.2477, 0.4123]], "relaxed_in": "r²SCAN+rVV10", "starting_structure": "a calculated one from the Alexandria database"}, "values": {"plasma_frequency_eV": 1.76, "rms_fermi_velocity_1e5_m_per_s": 3.0, "resistivity_times_mean_free_path_1e-16_ohm_m2": 50.6, "lowest_plasma_frequency_eV": 1.09, "highest_plasma_frequency_eV": 2.57, "resistivity_times_mean_free_path_along_best_axis_1e-16_ohm_m2": 25.4, "resistivity_times_mean_free_path_along_worst_axis_1e-16_ohm_m2": 105}, "ground_state": {"method": "r²SCAN+rVV10", "program": "dft", "energy_above_hull_meV_per_atom": 75, "magnetic_order": "none"}, "notes_on_the_results": {"notes": ["The plasma frequency is 2.57 eV along b, 1.21 along c and 1.09 normal to the bc plane, with a root mean square of 1.76. On their own k-mesh, these sums have 0.25 states per eV and atom at the Fermi level.", "The resistivity times λ is 25.4 × 10⁻¹⁶ Ω m² along b, 95.3 at 7° from [10−1] and 105 at 6° from [101], with a harmonic mean of 50.6."]}, "run_times": {"this_property": ["r²SCAN+rVV10 single point with band energies, 13 runs (16 atoms, 150 k-points): from 23 s (bands at 78 k-points) to 2.4 min (bands at 975 k-points) on 16 vCPUs (Intel Xeon), summing to 17 min.", "BoltzTraP2, band interpolation and Boltzmann transport, 4 runs (16 atoms, 5 bands): from 3 s (78 irreducible k-points) to 8 s (1,414 irreducible k-points) on 4 vCPUs (Intel Xeon), summing to 17 s.", "BoltzTraP2, band interpolation and Boltzmann transport (16 atoms, 5 bands, 3,900 irreducible k-points): 38 s on 32 vCPUs (AMD EPYC).", "Together these used 4.8 vCPU-hours."]}}